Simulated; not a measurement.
{"formula": "LaNiO2(O2)", "space_group": "P-1", "property": "altermagnetism and spin splitting", "method": {"name": "r²SCAN+U (U = 2.4 eV on Ni)", "program": "dft", "known_error": "Its classing of a given order agreed with a second analysis for all 137 antiferromagnets in our tests, so it is as sure as the calculated order and structure."}, "notes": ["The remaining notes are on the crystal's structure and ground state.", "In our tests on oxides, the gap in r²SCAN with a U missed measured ones by 0.5 eV on average, and was about as often too wide as too narrow.", "r²SCAN+U can choose the wrong magnetic order, or give one to a crystal that really has none."], "values": {"is_altermagnet": false, "largest_spin_moment_within_a_sphere_μB": 0.92}, "structure": {"cell": {"a": 3.977, "b": 4.021, "c": 5.732, "alpha": 72.42, "beta": 74.47, "gamma": 63.64}, "sites": [["La", "1a", 0, 0, 0], ["Ni", "1h", 0.5, 0.5, 0.5], ["O", "2i", 0.0032, 0.1676, 0.5211], ["O", "2i", 0.382, 0.3886, 0.8322]], "relaxed_in": "r²SCAN+U (U = 2.4 eV on Ni)", "starting_structure": "a calculated one from the Alexandria database"}, "ground_state": {"method": "r²SCAN+U", "program": "dft", "energy_above_hull_meV_per_atom": 169, "magnetic_order": "antiferromagnetic"}, "notes_on_the_results": {"notes": ["In the calculated order, spins are opposed in all of the Ni–Ni pairs at 3.98 Å and in all at 4.02 Å. The real crystal's pattern can be another.", "It isn't an altermagnet, since a translation takes one spin's atoms to the other's, which makes the two spins' bands the same at every k-point. None of the orders that were searched is one."]}}